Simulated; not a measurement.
{"formula": "Ti8NiSn2", "space_group": "Cm", "property": "electric field gradients and quadrupole couplings", "method": {"name": "r²SCAN", "program": "our DFT code", "known_error": "In our tests on 74 crystals, none a known magnet or with a U, 83 quadrupole couplings lay typically 10% from the measured ones, but small ones can be far off, and in four salts with nearly degenerate d orbitals Fe's Mössbauer splittings were mostly 1.6 to 3 times too large."}, "notes": ["The gradients are for atoms at rest. Vzz is the tensor's principal value of largest size. A coupling is the size of eQVzz/h, for the isotope's tabulated quadrupole moment Q (Stone, IAEA, INDC(NDS)-0833, 2021). A site's number counts its element's sites in the structure's order.", "Spin–orbit coupling is left out, which can move the gradients at and beside Sn. In our tests it moved some heavy elements' by next to nothing, and Bi's in Bi₂Se₃ by over half.", "The gradient at Ni is less sure than the known error says. In our repeats of gradients over 0.3 × 10²¹ V/m² that passed our other checks, our DFT code's and VASP's sizes differed by over a quarter at 17 of 48 sites of Ni and 12 of 44 of Ir, against 4% of all others.", "The gradients are those of the magnetic state, whose order, uneven filling of the orbitals or slight distortion can give a site a gradient or an asymmetry that the structure's symmetry forbids. Where it makes a site's atoms differ, the largest is given. An NQR line leaves out the hyperfine field of that order, which would split it.", "The remaining notes are on the crystal's structure and ground state.", "r²SCAN can give a metal moments that are too large, or that the real one lacks, and can choose the wrong order."], "caution": "Some of these results are doubtful; see the notes after them.", "structure": {"cell": {"a": 15.105, "b": 4.66, "c": 5.401, "beta": 91.28}, "sites": [["Ti", "2a", 0, 0, 0], ["Ti", "2a", 0.0671, 0, 0.5504], ["Ti", "2a", 0.1838, 0, 0.0928], ["Ti", "2a", 0.373, 0, 0.1449], ["Ti", "2a", 0.457, 0, 0.6931], ["Ti", "2a", 0.6463, 0, 0.7693], ["Ti", "2a", 0.7594, 0, 0.3103], ["Ti", "2a", 0.8352, 0, 0.8444], ["Ni", "2a", 0.9127, 0, 0.3703], ["Sn", "2a", 0.2611, 0, 0.6163], ["Sn", "2a", 0.5678, 0, 0.2425]], "relaxed_in": "r²SCAN", "starting_structure": "a calculated one from the Alexandria database"}, "values": {"sites": {"Ti1": {"Vzz_1e21_V_per_m2": 0.81, "asymmetry": 0.21, "Vzz_axis": "towards a neighbouring Ti", "isotope": "49Ti", "quadrupole_coupling_size_MHz": 4.84, "highest_NQR_line_MHz": 1.03}, "Ti2": {"Vzz_1e21_V_per_m2": 3.06, "asymmetry": 0.38, "Vzz_axis": "along a", "isotope": "49Ti", "quadrupole_coupling_size_MHz": 18.3, "highest_NQR_line_MHz": 3.86}, "Ti3": {"Vzz_1e21_V_per_m2": 1.81, "asymmetry": 0.95, "Vzz_axis": "towards a neighbouring Sn", "isotope": "49Ti", "quadrupole_coupling_size_MHz": 10.8, "highest_NQR_line_MHz": 2.09}, "Ti4": {"Vzz_1e21_V_per_m2": -4.43, "asymmetry": 0.85, "Vzz_axis": "along b", "isotope": "49Ti", "quadrupole_coupling_size_MHz": 26.5, "highest_NQR_line_MHz": 5.24}, "Ti5": {"Vzz_1e21_V_per_m2": 3.85, "asymmetry": 0.41, "Vzz_axis": "at 66° to its shortest bond (to Ti)", "isotope": "49Ti", "quadrupole_coupling_size_MHz": 23.0, "highest_NQR_line_MHz": 4.84}, "Ti6": {"Vzz_1e21_V_per_m2": -1.29, "asymmetry": 0.98, "isotope": "49Ti", "quadrupole_coupling_size_MHz": 7.73, "highest_NQR_line_MHz": 1.49}, "Ti7": {"Vzz_1e21_V_per_m2": 2.97, "asymmetry": 0.88, "Vzz_axis": "towards a neighbouring Ni", "isotope": "49Ti", "quadrupole_coupling_size_MHz": 17.7, "highest_NQR_line_MHz": 3.48}, "Ti8": {"Vzz_1e21_V_per_m2": 1.5, "asymmetry": 0.55, "Vzz_axis": "at 54° to its shortest bond (to Ti)", "isotope": "49Ti", "quadrupole_coupling_size_MHz": 8.95, "highest_NQR_line_MHz": 1.86}, "Ni": {"Vzz_1e21_V_per_m2": 8.65, "asymmetry": 0.29, "isotope": "61Ni", "quadrupole_coupling_size_MHz": 33.9, "highest_NQR_line_MHz": 17.2}, "Sn1": {"Vzz_1e21_V_per_m2": -4.18, "asymmetry": 0.32}, "Sn2": {"Vzz_1e21_V_per_m2": 3.48, "asymmetry": 0.48}}}, "ground_state": {"method": "r²SCAN", "program": "our DFT code", "energy_above_hull_meV_per_atom": 67, "magnetic_order": "ferrimagnetic", "kind_of_order_is_decided_in_this_method": false}, "notes_on_the_results": {"notes": ["At Ni, Sn1 and Sn2, a coarser mesh of k-points may change the gradient by up to a quarter, or by 0.04 × 10²¹ V/m² where it is small.", "Where the asymmetry is near 1, Vzz's sign and axis say little.", "The remaining notes are on the crystal's structure and ground state.", "The crystal's relaxation began in space group C2/m with 11 atoms in the primitive cell, and didn't keep that symmetry.", "The magnetic order is undecided, since the lowest states are too close to rank with confidence."]}, "run_times": {"this_property": ["Our DFT code, r²SCAN single point with electric field gradients, 2 runs (11 atoms, spin-polarised): 2.0 min (480 k-points) and 10 min (1,050 k-points) on 16 vCPUs."]}}